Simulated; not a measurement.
{"formula": "SmTbGeCl2", "space_group": "P3m1", "property": "refractive index and optical absorption", "method": {"name": "r²SCAN+rVV10 by independent particles, moved to HSE06's gap, without excitons, local fields, phonons or spin–orbit coupling", "program": "our DFT code", "known_error": "We have no test with 4f electrons held in the core, and in our tests on 54 other crystals with direct gaps over 1.2 eV, it missed the refractive index measured below the gap by 3% on average."}, "notes": ["Local fields would lower the index and the absorption most for light polarised perpendicular to its layers. In our tests on four layered semiconductors, that index less the one within the layers was 0.2 to 0.6 too high, so a large birefringence may be half the real one, and a small one many times too small or of the wrong sign. The 4f electrons of Sm and Tb are held in the core, so every transition from or to them is missing, and the real crystal can absorb light below these onsets.", "The onsets share the error of HSE06's gap. In our tests on six semiconductors with 4f electrons in the core, HSE06's gap was narrower than the measured one, mostly an edge of absorption, by 0.35 eV on average and by up to 0.6.", "The remaining notes are on the crystal's structure and ground state.", "Sm and Tb are calculated as trivalent, with their 4f electrons held in the core, so those moments and levels are left out. Their PAW files are pslibrary's, regenerated with an added f projector that was set by agreement with VASP.", "Sm's empty 4f level may really lie below the conduction band, and narrow the gap. Sm is really divalent in salts such as its diiodide, but is held trivalent here. So this crystal may really lie above a mixture that holds Sm²⁺."], "caution": "The crystal's structure or ground state is in some doubt; see the notes after the results.", "structure": {"cell": {"a": 4.123, "c": 9.111}, "sites": [["Sm", "1a", 0, 0, 0], ["Tb", "1b", "1/3", "2/3", 0.3586], ["Ge", "1c", "2/3", "1/3", 0.1822], ["Cl", "1a", 0, 0, 0.5248], ["Cl", "1b", "1/3", "2/3", 0.8266]], "relaxed_in": "r²SCAN+rVV10", "starting_structure": "a calculated one from the Open Quantum Materials Database"}, "values": {"refractive_index_at_long_wavelengths": 3.54, "electronic_permittivity": 12.5, "refractive_index_at_589_nm": 1.99, "refractive_index_at_589_nm_by_polarisation": {"across c": 1.68, "along c": 3.15}, "birefringence_at_long_wavelengths": 1.182, "birefringence_at_589_nm": 1.468, "abbe_number": null, "onset_of_direct_absorption_at_1_per_μm_eV": 0.83, "onset_above_band_gap_eV": 0.46, "onset_of_direct_absorption_at_10_per_μm_eV": 0.91, "direct_absorption_at_589_nm_per_μm": 35, "efficiency_of_an_ideal_solar_cell_0.5_μm_thick_by_direct_absorption_percent": 6.2}, "ground_state": {"method": "r²SCAN+rVV10", "program": "our DFT code", "energy_above_hull_meV_per_atom": 2, "magnetic_order_without_4f_moments": "none"}, "notes_on_the_results": {"notes": ["Every transition is moved up by 0.25 eV, which makes the least direct gap 0.83 eV, as in HSE06. The band gap in HSE06 is 0.37 eV, and without phonons nothing is absorbed between the two.", "The transition across r²SCAN+rVV10's least direct gap, at M, is allowed: its Kane energy 2|p|²/m is 1.58 eV, as a mean over polarisations (2.4 across c and 0.00 along c).", "Some polarisation reaches 1 per μm at 0.83 eV, and at 1.47 eV all of them do, a spread of 0.64 eV. By axis, it is first reached at 0.83 eV across c and 1.47 eV along c.", "Up to 8 eV, the mean ε₂, smoothed by 0.1 eV, has peaks of 15 at 1.1 eV and 7.5 at 5.3 eV.", "Light of 589 nm lies above the direct gap, so the index there is the real part of a complex one, which we haven't tested and which can change fast with the wavelength. The mean index doesn't rise from 656 nm to 486, where it is 2.66 and 2.14, so it has no Abbe number.", "Sunlight (AM1.5G) offers 67.3 mA/cm² above the band gap of 0.37 eV, of which a film 500 nm thick on a mirror, with no reflection at its front, absorbs 52.7 by direct transitions. With only the radiative loss of a perfect absorber with that gap, a film's efficiency would be 6.2%.", "The remaining notes are on the crystal's structure and ground state.", "In r²SCAN+rVV10, a gap as narrow as this crystal's is often half the real one, or less."]}, "run_times": {"this_property": ["Our DFT code, HSE06 single point with band energies, 2 runs (5 atoms, 144 k-points): 77 s (bands at 6 k-points) and 95 s (bands at 2 k-points) on 16 vCPUs.", "Our DFT code, r²SCAN+rVV10 single point with independent-particle optics (5 atoms, 243 k-points, 60 bands, k·p interpolation between the k-points): 30 s on 4 vCPUs (Intel Xeon).", "Our DFT code, r²SCAN+rVV10 single point with independent-particle optics (5 atoms, 243 k-points, 1 k-point for the optics, 19 empty bands): 35 s on 4 vCPUs (Intel Xeon).", "Together these used 50 vCPU-minutes."]}}